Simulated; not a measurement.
{"formula": "In10SnS14", "space_group": "Pm", "property": "band gap", "method": {"name": "HSE06, without phonons or spin–orbit coupling, but for the values that name the coupling", "program": "dft", "known_error": "In our tests on 150 semiconductors to which it gave 1 to 4 eV, HSE06 missed the measured gap by 0.3 eV on average, and was up to about 1 eV too narrow in ionic ones."}, "notes": ["HSE06's band edges were sought on its k-mesh, at points where the ground state's bands lie at or near their edges, and where its own levels pointed to a narrower gap. So a place that symmetry doesn't fix is usually taken from those bands, and is only rough.", "The change that spin–orbit coupling makes to the gap is from HSE06 made self-consistent with it.", "Coordinates of k are in the reciprocal axes of the conventional cell."], "caution": "The crystal's structure or ground state is in some doubt; see the notes after the results.", "values": {"band_gap_eV": 1.67, "gap_type": "indirect", "valence_top_at": "zone-boundary point k = (0.5, 0, −0.5)", "conduction_bottom_at": "zone-boundary point k = (0, 0, 0.5)", "least_direct_gap_eV": 1.85, "least_direct_gap_at": "near k = (0.01, 0, 0.2)", "band_gap_with_spin_orbit_eV": 1.66, "least_direct_gap_with_spin_orbit_eV": 1.84}, "structure": {"cell": {"a": 9.095, "b": 3.908, "c": 17.085, "beta": 101}, "sites": [["In", "1a", 0, 0, 0], ["In", "1a", -0.016, 0, 0.4886], ["In", "1a", 0.2064, 0, 0.9001], ["In", "1a", 0.3792, 0, 0.1496], ["In", "1a", 0.6779, 0, 0.6202], ["In", "1b", 0.0388, 0.5, 0.6953], ["In", "1b", 0.0978, 0.5, 0.238], ["In", "1b", 0.3504, 0.5, 0.5504], ["In", "1b", 0.6566, 0.5, 0.0471], ["In", "1b", 0.8253, 0.5, 0.2904], ["Sn", "1a", 0.6437, 0, 0.8233], ["S", "1a", 0.1682, 0, 0.6263], ["S", "1a", 0.2742, 0, 0.277], ["S", "1a", 0.4556, 0, 0.0052], ["S", "1a", 0.4779, 0, 0.4972], ["S", "1a", 0.7612, 0, 0.3713], ["S", "1a", 0.8379, 0, 0.1011], ["S", "1a", 0.8843, 0, 0.7513], ["S", "1b", 0.1238, 0.5, 0.4402], ["S", "1b", 0.1702, 0.5, 0.0963], ["S", "1b", 0.2582, 0.5, 0.8172], ["S", "1b", 0.5413, 0.5, 0.6838], ["S", "1b", 0.5716, 0.5, 0.1855], ["S", "1b", 0.7851, 0.5, 0.9212], ["S", "1b", 0.8375, 0.5, 0.5658]], "relaxed_in": "r²SCAN", "starting_structure": "a calculated one from the Materials Project"}, "ground_state": {"method": "r²SCAN", "program": "dft", "energy_above_hull_meV_per_atom": 25, "band_gap_eV": 1.27, "band_gap_with_spin_orbit_eV": 1.26, "magnetic_order": "none"}, "notes_on_the_results": {"notes": ["The remaining notes are on the crystal's structure and ground state.", "The crystal's relaxation moved far from the starting structure."]}, "run_times": {"this_property": ["HSE06 single point with band energies (25 atoms, 30 k-points, bands at 5 k-points): 42 s on 32 vCPUs (AMD EPYC).", "HSE06 single point with band energies (25 atoms, 10 k-points, bands at 3 k-points): 39 s on 16 vCPUs (AMD EPYC).", "HSE06+SOC single point with band energies (25 atoms, 10 k-points, bands at 3 k-points): 3.9 min on 32 vCPUs (AMD EPYC).", "Together these used 2.6 vCPU-hours."]}}